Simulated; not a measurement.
{"subject": "Diffusion of Mo's own atoms along the coincidence interface of Mo(110) with N-terminated TiN(111)", "series": ["Solutes and the host's own atoms diffusing along the coincidence interface of Mo(110) with N-terminated TiN(111), in which the moving element changes", "Diffusion of the host's own atoms along interfaces of Mo (bcc), in which the liner or cap changes"], "method": "Plane-wave PAW r²SCAN, at a cutoff of 510 eV, with no spin–orbit coupling, zero-point energy, tunnelling or entropy. The periodic cell has 174 sites and one defect, 7.7 Å from its images. Its size is fixed, as are the atoms at its second interface, 12.5 Å away through the Mo and 8.9 Å on the other side. The perfect crystal's cell has 128 sites, and meshes that are about as dense. A learned potential proposed the defect's forms and the hops between them, some of several atoms at once, from 4.5 Å into the Mo, where heights are negative, to 1.0 Å beyond the interface. An optimiser of ours then relaxed on r²SCAN's forces the forms that might be lowest, and the forms and saddles of the lowest routes, aiming at 0.03 eV/Å, on 4 k-points and with a Gaussian smearing of 0.25 eV. Those runs had no spin. Hops in which atoms pass from site to site in a ring round the cell were left out. Each relaxed hop was traced from end to end, in steps that move no atom by more than about 1 Å, so a short one may have no points but its ends and its top. No frequencies were calculated. Each energy is a single point on 27 k-points, with a search for lower electronic states, extrapolated from a smearing of 0.15 eV. There the program solves a few k-points and interpolates to the rest, and the search's trials take a coarser mesh. The other methods are such single points on r²SCAN's deciding structures, on 27 k-points, scaled to their own volume of Mo: PBEsol (480 eV, lengths × 0.9932) and RPBE (480 eV, lengths × 1.008). Lengths, charges and moments are r²SCAN's. A route is a chain of hops that carries the defect on without end, at least partly along the named direction, and its migration barrier is its highest point over that defect's lowest form. An activation energy adds the cost of forming that defect, with the host's atoms taken from or given to the perfect crystal.", "known_errors": "In random cases without a gap, a second search, twice as hard and on another potential, changed the easiest direction's value by 0.03 eV on average (2% of the mean value), and by over 0.1 eV in 4 of 32, and the other direction's by 0.02 eV on average (1% of the mean value), and by over 0.1 eV in 3 of 32. In tests, mostly of metals' grain boundaries, a new search in a cell of about twice the area changed the easiest direction's value by 0.15 eV on average (8% of the mean value), and by over 0.1 eV in 7 of 12, and the other direction's by 0.13 eV on average (6% of the mean value), and by over 0.1 eV in 3 of 11. One ordered boundary or interface at 0 K isn't a real one, which is more disordered and has many routes.", "lab_check": "This sort missed its lab check, of activation energies along wires' interfaces. Differences between liners or caps were off by 0.39 eV, or 128% of their measured size. Real liners and caps are often amorphous, and ours are crystals.", "clean_interface": {"method": "r²SCAN", "surface_cells_of_wire_and_partner": [14, 13], "angle_between_their_shortest_lattice_vectors_deg": 0.8, "wire_strain_percent": 0, "partner_principal_strains_percent": [0.2, -2.7], "wire_thickness_A": 12.5, "partner_thickness_A": 8.9, "wire_atoms_in_a_full_layer": 14, "wire_atoms_added_at_the_interface": -1, "wires_outer_layers": [{"atoms": 13, "spacing_from_the_partners_first_layer_A": 1.27}], "pairs_across_the_interface": {"Mo-N": {"shortest_A": 2.07, "within_2.7_A": {"pairs_per_nm2": 39.7, "mean_A": 2.13}}, "Mo-Ti": {"shortest_A": 2.92, "within_3.77_A": {"pairs_per_nm2": 39.7, "mean_A": 3.05}}}, "work_of_parting_one_layer_within_the_wire_J_m2": 5.84, "found_by": "learned potentials' searches over translations and the number of the wire's atoms, with the lowest forms relaxed in r²SCAN. The orientation and termination were chosen, and the interface was kept sharp."}, "in_the_perfect_crystal": [{"defect": "the Mo vacancy", "searched": {"PET-MAD": {"starts": 5, "forms": 1, "paths": 2}, "r²SCAN": {"forms": 1, "paths": 1}}, "forms": [{"form": "A", "emptiest_Mo_site_before_it_was_emptied": {"neighbours_A": {"Mo": [2.73, 2.73, 2.73, 2.73, 2.73, 2.73, 2.73, 2.73, 3.15, 3.15, 3.15, 3.15, 3.15, 3.15]}, "next_atom_beyond_those_A": 4.46, "Voronoi_volume_A3": 15.6}, "nearest_atom_to_that_site_now_A": 2.71, "over_the_lowest_form_eV": {"r²SCAN": 0.0}}], "formation_energy_eV": {"r²SCAN": 3.06, "PBEsol": 2.98, "RPBE": 2.76}, "main_hops": [{"hop": 1, "between_forms": ["A", "A"], "atoms_that_move_A": [["Mo", 2.7]], "Mo_at_the_top": {"neighbours_A": {"Mo": [2.65, 2.65, 2.66, 2.69, 2.69, 2.69]}, "next_atom_beyond_those_A": 3.26, "Voronoi_volume_A3": 19.3, "Bader_charge_e": 0.13}, "top_over_its_two_ends_eV": {"r²SCAN": [1.35, 1.35]}, "top_over_the_lowest_form_eV": {"r²SCAN": 1.35}}], "lowest_route_in_any_direction": {"hops_in_a_repeat": 1, "repeat_A": 2.74, "highest_hop": 1, "migration_barrier_eV": {"r²SCAN": 1.35, "PBEsol": 1.25, "RPBE": 1.19}}}, {"defect": "the Mo interstitial", "searched": {"PET-MAD": {"starts": 39, "forms": 3, "paths": 282}, "r²SCAN": {"forms": 3, "paths": 7, "further_tops_looked_at": 23}}, "forms": [{"form": "A", "Mo_atom_farthest_off_a_site": {"neighbours_A": {"Mo": [2.22, 2.28, 2.49, 2.63, 2.63, 2.77, 2.78]}, "next_atom_beyond_those_A": 3.04, "Voronoi_volume_A3": 13.9, "from_the_nearest_Mo_site_A": 1.11, "Bader_charge_e": -0.23}, "host_atoms_well_off_their_sites": 2, "over_the_lowest_form_eV": {"r²SCAN": 0.0}}, {"form": "B", "Mo_atom_farthest_off_a_site": {"neighbours_A": {"Mo": [2.22, 2.28, 2.49, 2.63, 2.63, 2.77, 2.77]}, "next_atom_beyond_those_A": 3.03, "Voronoi_volume_A3": 13.9, "from_the_nearest_Mo_site_A": 1.11, "Bader_charge_e": -0.23}, "host_atoms_well_off_their_sites": 2, "over_the_lowest_form_eV": {"r²SCAN": 0.0}}], "formation_energy_eV": {"r²SCAN": 7.97, "PBEsol": 7.82, "RPBE": 7.41}, "main_hops": [{"hop": 1, "between_forms": ["A", "B"], "atoms_that_move_A": [["Mo", 0.72]], "Mo_at_the_top": {"neighbours_A": {"Mo": [2.25, 2.25, 2.54, 2.54, 2.7, 2.7, 2.85, 2.86]}, "next_atom_beyond_those_A": 3.25, "Voronoi_volume_A3": 13.9, "Bader_charge_e": -0.25}, "top_over_its_two_ends_eV": {"r²SCAN": [0.07, 0.07]}, "top_over_the_lowest_form_eV": {"r²SCAN": 0.07}}], "lowest_route_in_any_direction": {"hops_in_a_repeat": 2, "repeat_A": 5.46, "highest_hop": 1, "migration_barrier_eV": {"r²SCAN": 0.07, "PBEsol": 0.05, "RPBE": 0.06}}}], "at_the_interface": [{"defect": "the Mo vacancy", "searched": {"PET-MAD": {"starts": 59, "forms": 28, "paths": 177}, "r²SCAN": {"forms": 8, "paths": 3, "further_tops_looked_at": 4}}, "forms": [{"form": "A", "emptiest_Mo_site_before_it_was_emptied": {"height_A": -0.62, "neighbours_A": {"N": [2.08, 2.08, 2.2]}, "next_atom_beyond_those_A": 2.63, "Voronoi_volume_A3": 13.6}, "nearest_atom_to_that_site_now_A": 2.09, "over_the_lowest_form_eV": {"r²SCAN": 0.0}}, {"form": "B", "emptiest_Mo_site_before_it_was_emptied": {"height_A": -0.63, "neighbours_A": {"N": [2.07, 2.11, 2.19]}, "next_atom_beyond_those_A": 2.63, "Voronoi_volume_A3": 13.5}, "nearest_atom_to_that_site_now_A": 2.05, "over_the_lowest_form_eV": {"r²SCAN": 0.01}}, {"form": "C", "emptiest_Mo_site_before_it_was_emptied": {"height_A": -0.63, "neighbours_A": {"N": [2.08, 2.1, 2.19]}, "next_atom_beyond_those_A": 2.65, "Voronoi_volume_A3": 13.5}, "nearest_atom_to_that_site_now_A": 2.06, "over_the_lowest_form_eV": {"r²SCAN": 0.05}}, {"form": "D", "emptiest_Mo_site_before_it_was_emptied": {"height_A": -0.65, "neighbours_A": {"N": [2.08, 2.14, 2.17]}, "next_atom_beyond_those_A": 2.64, "Voronoi_volume_A3": 13.4}, "nearest_atom_to_that_site_now_A": 2.05, "over_the_lowest_form_eV": {"r²SCAN": 0.12}}, {"form": "E", "emptiest_Mo_site_before_it_was_emptied": {"height_A": -0.62, "neighbours_A": {"N": [2.08, 2.11, 2.17]}, "next_atom_beyond_those_A": 2.68, "Voronoi_volume_A3": 13.5}, "nearest_atom_to_that_site_now_A": 2.05, "over_the_lowest_form_eV": {"r²SCAN": 0.17}}, {"form": "F", "emptiest_Mo_site_before_it_was_emptied": {"height_A": -0.67, "neighbours_A": {"N": [2.1, 2.15, 2.17]}, "next_atom_beyond_those_A": 2.64, "Voronoi_volume_A3": 13.4}, "nearest_atom_to_that_site_now_A": 2.08, "over_the_lowest_form_eV": {"r²SCAN": 0.28}}, {"form": "G", "emptiest_Mo_site_before_it_was_emptied": {"height_A": -0.62, "neighbours_A": {"N": [2.09, 2.12, 2.16]}, "next_atom_beyond_those_A": 2.75, "Voronoi_volume_A3": 13.4}, "nearest_atom_to_that_site_now_A": 2.05, "over_the_lowest_form_eV": {"r²SCAN": 0.31}}, {"form": "H", "emptiest_Mo_site_before_it_was_emptied": {"height_A": -0.66, "neighbours_A": {"N": [2.11, 2.15, 2.16]}, "next_atom_beyond_those_A": 2.67, "Voronoi_volume_A3": 13.3}, "nearest_atom_to_that_site_now_A": 2.1, "over_the_lowest_form_eV": {"r²SCAN": 0.39}}], "formation_energy_eV": {"r²SCAN": 1.34, "PBEsol": 1.69, "RPBE": 1.19}, "main_hops": [{"hop": 1, "between_forms": ["A", "C"], "atoms_that_move_A": [["Mo", 2.86]], "Mo_at_the_top": {"height_A": -1.05, "neighbours_A": {"N": [1.99]}, "next_atom_beyond_those_A": 2.52, "Voronoi_volume_A3": 15.4, "Bader_charge_e": 0.47}, "top_over_its_two_ends_eV": {"r²SCAN": [1.37, 1.32]}, "top_over_the_lowest_form_eV": {"r²SCAN": 1.37}}, {"hop": 2, "between_forms": ["C", "E"], "atoms_that_move_A": [["Mo", 2.85]], "Mo_at_the_top": {"height_A": -1.05, "neighbours_A": {"N": [2.0]}, "next_atom_beyond_those_A": 2.48, "Voronoi_volume_A3": 15.4, "Bader_charge_e": 0.46}, "top_over_its_two_ends_eV": {"r²SCAN": [1.32, 1.2]}, "top_over_the_lowest_form_eV": {"r²SCAN": 1.37}}, {"hop": 3, "between_forms": ["A", "E"], "atoms_that_move_A": [["Mo", 2.86]], "Mo_at_the_top": {"height_A": -0.99, "neighbours_A": {"N": [2.0]}, "next_atom_beyond_those_A": 2.49, "Voronoi_volume_A3": 15.7, "Bader_charge_e": 0.55}, "top_over_its_two_ends_eV": {"r²SCAN": [2.09, 1.92]}, "top_over_the_lowest_form_eV": {"r²SCAN": 2.09}}], "lowest_route_along_[-111]": {"hops_in_a_repeat": 3, "repeat_A": {"[-111]": 7.28, "[1-12]": 2.57}, "highest_hop": 3, "migration_barrier_eV": {"r²SCAN": 2.09, "PBEsol": 2.26, "RPBE": 1.99}}, "lowest_route_along_[1-12]": {"hops_in_a_repeat": 3, "repeat_A": {"[-111]": 7.28, "[1-12]": 2.57}, "highest_hop": 3, "migration_barrier_eV": {"r²SCAN": 2.09, "PBEsol": 2.26, "RPBE": 1.99}}}, {"defect": "the Mo interstitial", "searched": {"PET-MAD": {"starts": 284, "forms": 48, "paths": 586}, "r²SCAN": {"forms": 10, "paths": 7, "further_tops_looked_at": 14}}, "forms": [{"form": "A", "Mo_atom_farthest_off_a_site": {"height_A": -0.77, "neighbours_A": {"N": [2.06, 2.22, 2.35]}, "next_atom_beyond_those_A": 2.64, "Voronoi_volume_A3": 12.9, "from_the_nearest_Mo_site_A": 1.47, "Bader_charge_e": 0.71}, "host_atoms_well_off_their_sites": 5, "over_the_lowest_form_eV": {"r²SCAN": 0.0}}, {"form": "B", "Mo_atom_farthest_off_a_site": {"height_A": -0.8, "neighbours_A": {"N": [2.08, 2.27, 2.32]}, "next_atom_beyond_those_A": 2.64, "Voronoi_volume_A3": 12.9, "from_the_nearest_Mo_site_A": 1.57, "Bader_charge_e": 0.67}, "host_atoms_well_off_their_sites": 5, "over_the_lowest_form_eV": {"r²SCAN": 0.01}}, {"form": "C", "Mo_atom_farthest_off_a_site": {"height_A": -2.78, "neighbours_A": {"Mo": [2.25, 2.29, 2.52, 2.6, 2.69]}, "next_atom_beyond_those_A": 2.92, "Voronoi_volume_A3": 14.5, "from_the_nearest_Mo_site_A": 1.41, "Bader_charge_e": -0.19}, "host_atoms_well_off_their_sites": 3, "over_the_lowest_form_eV": {"r²SCAN": 1.88}}, {"form": "D", "Mo_atom_farthest_off_a_site": {"height_A": -2.86, "neighbours_A": {"Mo": [2.28, 2.3]}, "next_atom_beyond_those_A": 2.54, "Voronoi_volume_A3": 14.6, "from_the_nearest_Mo_site_A": 1.36, "Bader_charge_e": -0.16}, "host_atoms_well_off_their_sites": 3, "over_the_lowest_form_eV": {"r²SCAN": 1.95}}, {"form": "E", "Mo_atom_farthest_off_a_site": {"height_A": -2.9, "neighbours_A": {"Mo": [2.3, 2.32, 2.58, 2.64, 2.82, 2.83, 2.86, 2.9, 2.93]}, "next_atom_beyond_those_A": 3.28, "Voronoi_volume_A3": 14.8, "from_the_nearest_Mo_site_A": 1.37, "Bader_charge_e": -0.13}, "host_atoms_well_off_their_sites": 3, "over_the_lowest_form_eV": {"r²SCAN": 2.05}}, {"form": "F", "Mo_atom_farthest_off_a_site": {"height_A": -2.38, "neighbours_A": {"Mo": [2.29, 2.35, 2.48, 2.5, 2.5, 2.5]}, "next_atom_beyond_those_A": 2.78, "Voronoi_volume_A3": 13.2, "from_the_nearest_Mo_site_A": 1.53, "Bader_charge_e": -0.4}, "host_atoms_well_off_their_sites": 1, "over_the_lowest_form_eV": {"r²SCAN": 2.39}}, {"form": "G", "Mo_atom_farthest_off_a_site": {"height_A": -2.41, "neighbours_A": {"Mo": [2.28, 2.36, 2.47, 2.51, 2.51, 2.53, 2.76]}, "next_atom_beyond_those_A": 3.04, "Voronoi_volume_A3": 13.4, "from_the_nearest_Mo_site_A": 1.37, "Bader_charge_e": -0.37}, "host_atoms_well_off_their_sites": 2, "over_the_lowest_form_eV": {"r²SCAN": 2.39}}, {"form": "H", "Mo_atom_farthest_off_a_site": {"height_A": -2.37, "neighbours_A": {"Mo": [2.31, 2.33, 2.42, 2.48, 2.5, 2.56, 2.8]}, "next_atom_beyond_those_A": 3.08, "Voronoi_volume_A3": 13.3, "from_the_nearest_Mo_site_A": 1.68, "Bader_charge_e": -0.42}, "host_atoms_well_off_their_sites": 1, "over_the_lowest_form_eV": {"r²SCAN": 2.44}}, {"form": "I", "Mo_atom_farthest_off_a_site": {"height_A": -2.43, "neighbours_A": {"Mo": [2.31, 2.34, 2.38, 2.52, 2.54, 2.59, 2.75]}, "next_atom_beyond_those_A": 3.11, "Voronoi_volume_A3": 13.5, "from_the_nearest_Mo_site_A": 1.52, "Bader_charge_e": -0.39}, "host_atoms_well_off_their_sites": 2, "over_the_lowest_form_eV": {"r²SCAN": 2.54}}, {"form": "J", "Mo_atom_farthest_off_a_site": {"height_A": -2.45, "neighbours_A": {"Mo": [2.31, 2.36, 2.37, 2.52, 2.59, 2.61, 2.74]}, "next_atom_beyond_those_A": 3.1, "Voronoi_volume_A3": 13.6, "from_the_nearest_Mo_site_A": 1.4, "Bader_charge_e": -0.36}, "host_atoms_well_off_their_sites": 2, "over_the_lowest_form_eV": {"r²SCAN": 2.68}}], "main_hops": [{"hop": 1, "between_forms": ["F", "D"], "atoms_that_move_A": [["Mo", 1.64], ["Mo", 1.29], ["Mo", 0.93]], "Mo_at_the_top": {"height_A": -2.38, "neighbours_A": {"Mo": [2.29, 2.35, 2.48, 2.5, 2.5, 2.5]}, "next_atom_beyond_those_A": 2.78, "Voronoi_volume_A3": 13.2, "Bader_charge_e": -0.4}, "top": "Its higher end, as no barrier was found between the two.", "top_over_its_two_ends_eV": {"r²SCAN": [0.0, 0.44]}, "top_over_the_lowest_form_eV": {"r²SCAN": 2.39}}, {"hop": 2, "between_forms": ["F", "B"], "atoms_that_move_A": [["Mo", 1.47], ["Mo", 1.45], ["Mo", 1.36], ["Mo", 0.95], ["Mo", 0.92], ["Mo", 0.88]], "Mo_at_the_top": {"height_A": -0.41, "neighbours_A": {"N": [2.06, 2.12]}, "next_atom_beyond_those_A": 2.5, "Voronoi_volume_A3": 12.9, "Bader_charge_e": 0.83}, "top": "Its higher end, as no barrier was found between the two.", "top_over_its_two_ends_eV": {"r²SCAN": [0.0, 2.37]}, "top_over_the_lowest_form_eV": {"r²SCAN": 2.39}}, {"hop": 3, "between_forms": ["G", "B"], "atoms_that_move_A": [["Mo", 1.72], ["Mo", 1.6], ["Mo", 1.55], ["Mo", 1.25], ["Mo", 1.07], ["Mo", 0.93]], "Mo_at_the_top": {"height_A": -0.4, "neighbours_A": {"N": [2.12]}, "next_atom_beyond_those_A": 2.51, "Voronoi_volume_A3": 12.8, "Bader_charge_e": 0.82}, "top": "Its higher end, as no barrier was found between the two.", "top_over_its_two_ends_eV": {"r²SCAN": [0.0, 2.38]}, "top_over_the_lowest_form_eV": {"r²SCAN": 2.39}}, {"hop": 4, "between_forms": ["G", "D"], "atoms_that_move_A": [["Mo", 1.39], ["Mo", 1.27], ["Mo", 0.89]], "Mo_at_the_top": {"height_A": -2.67, "neighbours_A": {"Mo": [2.32, 2.38, 2.38, 2.53, 2.54, 2.62, 2.77]}, "next_atom_beyond_those_A": 3.17, "Voronoi_volume_A3": 14.0, "Bader_charge_e": -0.28}, "top_over_its_two_ends_eV": {"r²SCAN": [0.17, 0.61]}}], "lowest_route_along_[-111]": {"hops_in_a_repeat": 4, "repeat_A": {"[-111]": 7.28, "[1-12]": 2.57}, "highest_hop": 4}, "lowest_route_along_[1-12]": {"hops_in_a_repeat": 4, "repeat_A": {"[-111]": 7.28, "[1-12]": 2.57}, "highest_hop": 4}}], "result": {"in the perfect crystal": {"carried_in_r²SCAN_by": "the Mo vacancy", "activation_energy_eV": {"r²SCAN": 4.41, "PBEsol": 4.23, "RPBE": 3.96}}, "along [-111]": {"carried_in_r²SCAN_by": "the Mo vacancy", "activation_energy_eV": {"r²SCAN": 3.43, "PBEsol": 3.95, "RPBE": 3.18}}, "along [1-12]": {"carried_in_r²SCAN_by": "the Mo vacancy", "activation_energy_eV": {"r²SCAN": 3.43, "PBEsol": 3.95, "RPBE": 3.18}}, "easiest_direction_less_the_perfect_crystal_eV": {"r²SCAN": -0.99, "PBEsol": -0.28, "RPBE": -0.77}, "agreement": "The methods agree on the sign. In r²SCAN, PBEsol and RPBE the activation energy is lower along the interface. They span 0.71 eV, or 72% of the largest.", "log10_rates": {"about": "The common logarithm of (kT/h) exp(−E/kT), per second, with that activation energy as E. The prefactor is assumed, and entropies and correlation are left out, so it may be off by a few powers of ten.", "at_100_C": {"easiest direction": {"r²SCAN": -33.4, "PBEsol": -40.5, "RPBE": -30.1, "spread": 10.4}, "perfect crystal": {"r²SCAN": -46.7, "PBEsol": -44.2, "RPBE": -40.6, "spread": 6.1}}, "at_400_C": {"easiest direction": {"r²SCAN": -12.5, "PBEsol": -16.4, "RPBE": -10.7, "spread": 5.7}, "perfect crystal": {"r²SCAN": -19.9, "PBEsol": -18.5, "RPBE": -16.5, "spread": 3.4}}}}, "structures": {"of": "the Mo vacancy, at the interface, relaxed in r²SCAN", "cell_A": [[7.2762, 2.5725, 0.0], [-1.819, 12.8626, 0.0], [-0.2757, -3.5504, 21.373]], "interface_at_z_A": 10.69, "symbols": "Ti Ti Ti Ti Ti Ti Ti Ti Ti Ti Ti Ti Ti N N N N N N N N N N N N N Mo Mo Mo Mo Mo Mo Mo Mo Mo Mo Mo Mo Mo Mo N N N N N N N N N N N N N Ti Ti Ti Ti Ti Ti Ti Ti Ti Ti Ti Ti Ti N N N N N N N N N N N N N Ti Ti Ti Ti Ti Ti Ti Ti Ti Ti Ti Ti Ti N N N N N N N N N N N N N Mo Mo Mo Mo Mo Mo Mo Mo Mo Mo Mo Mo Mo Mo Mo Mo Mo Mo Mo Mo Mo Mo Mo Mo Mo Mo Mo Mo Mo Mo Mo Mo Mo Mo Mo Mo Mo Mo Mo Mo Mo Mo Mo Mo Mo Mo Mo Mo Mo Mo Mo Mo Mo Mo Mo Mo Mo Mo Mo Mo Mo Mo Mo Mo Mo Mo Mo Mo", "lowest_form_A": [[2.83, 3.33, 17.45], [4.36, 0.82, 17.39], [-0.11, 3.31, 17.48], [1.45, 0.79, 17.41], [2.94, -1.74, 17.41], [2.66, 8.5, 17.61], [5.78, 3.34, 17.44], [0.02, -1.74, 17.38], [-0.28, 8.52, 17.5], [1.27, 5.95, 17.57], [4.05, 11.1, 17.44], [5.62, 8.5, 17.55], [4.22, 5.9, 17.51], [1.36, 2.38, 18.62], [2.94, -0.0, 18.64], [5.66, 4.89, 18.73], [-0.02, -0.08, 18.58], [1.49, -2.5, 18.74], [1.12, 7.73, 18.94], [4.29, 2.44, 18.58], [5.9, 0.07, 18.74], [5.4, 10.4, 18.83], [-0.1, 4.89, 18.77], [2.53, 10.4, 18.79], [4.31, 7.5, 18.8], [2.76, 4.92, 18.72], [0.17, -1.53, 20.12], [2.06, 1.15, 20.24], [1.33, 3.85, 20.05], [0.17, 6.25, 20.3], [-0.51, 8.81, 20.2], [4.74, 1.13, 20.18], [4.04, 3.88, 20.07], [2.88, 6.5, 20.07], [2.16, 9.01, 20.38], [2.93, -1.48, 20.13], [-0.61, 1.15, 20.23], [5.77, 6.43, 20.09], [4.79, 8.9, 20.29], [3.94, 11.4, 20.16], [4.15, 12.77, 11.3], [5.61, 10.18, 11.35], [3.0, -0.05, 11.27], [2.71, 10.18, 11.34], [4.15, 7.63, 11.37], [5.68, 5.12, 11.34], [-0.19, 10.18, 11.32], [1.23, 7.6, 11.35], [2.71, 5.08, 11.34], [4.36, 2.5, 11.31], [-0.22, 5.07, 11.36], [1.39, 2.54, 11.28], [0.04, -0.07, 11.33], [5.85, 1.71, 12.44], [-1.71, 9.34, 12.57], [2.86, 1.66, 12.51], [2.63, 11.93, 12.53], [4.15, 9.34, 12.62], [5.65, 6.79, 12.58], [1.53, -0.94, 12.51], [1.23, 9.34, 12.59], [2.73, 6.77, 12.62], [4.3, 4.2, 12.47], [-0.2, 6.77, 12.62], [1.32, 4.23, 12.59], [-0.09, 1.64, 12.43], [4.39, 0.79, 13.71], [4.11, 11.06, 13.78], [1.43, 0.78, 13.72], [1.19, 11.06, 13.77], [2.69, 8.48, 13.82], [4.21, 5.92, 13.79], [0.06, -1.8, 13.73], [-0.24, 8.49, 13.8], [1.28, 5.92, 13.81], [2.83, 3.35, 13.74], [5.62, 8.5, 13.83], [-0.12, 3.35, 13.76], [5.78, 3.36, 13.71], [4.32, 2.49, 14.98], [5.88, -0.08, 14.99], [1.37, 2.47, 14.98], [2.94, -0.09, 14.98], [2.66, 10.2, 15.05], [4.17, 7.64, 15.1], [0.01, -0.08, 14.97], [-0.28, 10.2, 15.02], [1.24, 7.62, 15.1], [2.76, 5.04, 15.02], [5.59, 10.2, 15.08], [-0.17, 5.06, 15.07], [5.71, 5.06, 15.0], [2.88, 1.64, 16.18], [4.42, -0.92, 16.21], [-0.07, 1.63, 16.2], [1.48, -0.92, 16.18], [1.21, 9.35, 16.3], [2.73, 6.77, 16.34], [5.82, 1.65, 16.17], [-1.74, 9.36, 16.25], [-0.21, 6.77, 16.34], [1.32, 4.2, 16.28], [4.13, 9.35, 16.34], [5.66, 6.77, 16.3], [4.27, 4.2, 16.23], [6.91, 3.45, 1.06], [1.47, 3.44, 1.01], [0.53, 6.06, 1.01], [-0.38, 8.6, 1.11], [-1.29, 11.19, 1.13], [4.18, 3.45, 1.04], [3.26, 6.06, 0.97], [2.37, 8.62, 1.02], [1.45, 11.17, 1.14], [2.34, 0.89, 1.08], [6.0, 6.04, 0.97], [5.08, 8.64, 1.02], [4.18, 11.16, 1.12], [3.27, 13.78, 1.15], [2.34, 12.47, 3.33], [5.98, 2.19, 3.32], [5.07, 4.76, 3.28], [4.2, 7.32, 3.27], [3.28, 9.89, 3.32], [-0.39, 12.47, 3.32], [0.51, 2.19, 3.29], [-0.36, 4.75, 3.27], [6.01, 9.89, 3.3], [5.08, 12.47, 3.35], [3.24, 2.18, 3.31], [2.36, 4.76, 3.26], [1.48, 7.32, 3.29], [0.54, 9.89, 3.33], [1.44, 11.17, 5.52], [3.26, 13.77, 5.56], [4.17, 3.48, 5.51], [3.29, 6.03, 5.52], [2.37, 8.6, 5.52], [-1.3, 11.17, 5.54], [6.89, 3.47, 5.54], [6.01, 6.04, 5.52], [5.1, 8.61, 5.51], [4.17, 11.17, 5.53], [2.34, 0.89, 5.51], [1.45, 3.47, 5.5], [0.55, 6.03, 5.51], [-0.37, 8.6, 5.53], [0.51, 9.86, 7.78], [2.29, 12.42, 7.76], [3.24, 2.15, 7.72], [2.44, 4.79, 7.74], [1.51, 7.33, 7.75], [5.03, 12.44, 7.79], [5.95, 2.19, 7.81], [5.14, 4.76, 7.8], [4.25, 7.36, 7.74], [3.28, 9.87, 7.77], [1.38, -0.44, 7.74], [0.55, 2.22, 7.76], [-0.3, 4.8, 7.73], [-1.25, 7.32, 7.76], [-0.21, 8.45, 10.04], [1.33, 11.08, 10.03], [1.47, 0.69, 10.09], [2.93, 3.28, 10.08], [1.2, 5.87, 10.05], [4.18, 11.02, 10.02], [4.56, 0.76, 10.03], [4.15, 5.89, 10.08], [2.68, 8.44, 10.06], [-1.61, 11.06, 10.08], [-0.14, 3.3, 10.08], [5.58, 8.46, 10.05]], "top_of_the_easiest_route_A": [[2.83, 3.33, 17.45], [4.36, 0.82, 17.39], [-0.11, 3.31, 17.48], [1.45, 0.79, 17.41], [2.94, -1.74, 17.41], [2.66, 8.5, 17.61], [5.78, 3.34, 17.44], [0.02, -1.74, 17.38], [-0.28, 8.52, 17.5], [1.27, 5.95, 17.57], [4.05, 11.1, 17.44], [5.62, 8.5, 17.55], [4.22, 5.9, 17.51], [1.36, 2.38, 18.62], [2.94, -0.0, 18.64], [5.66, 4.89, 18.73], [-0.02, -0.08, 18.58], [1.49, -2.5, 18.74], [1.12, 7.73, 18.94], [4.29, 2.44, 18.58], [5.9, 0.07, 18.74], [5.4, 10.4, 18.83], [-0.1, 4.89, 18.77], [2.53, 10.4, 18.79], [4.31, 7.5, 18.8], [2.76, 4.92, 18.72], [0.17, -1.53, 20.12], [2.06, 1.15, 20.24], [1.33, 3.85, 20.05], [0.17, 6.25, 20.3], [-0.51, 8.81, 20.2], [4.74, 1.13, 20.18], [4.04, 3.88, 20.07], [2.88, 6.5, 20.07], [2.16, 9.01, 20.38], [2.93, -1.48, 20.13], [-0.61, 1.15, 20.23], [5.77, 6.43, 20.09], [4.79, 8.9, 20.29], [3.94, 11.4, 20.16], [4.15, 12.79, 11.3], [5.6, 10.21, 11.36], [3.02, -0.07, 11.31], [2.71, 10.19, 11.34], [4.12, 7.66, 11.37], [5.63, 5.15, 11.41], [-0.19, 10.19, 11.33], [1.22, 7.63, 11.37], [2.71, 5.08, 11.32], [4.35, 2.53, 11.29], [-0.22, 5.12, 11.41], [1.34, 2.51, 11.26], [0.05, -0.05, 11.31], [5.82, 1.73, 12.43], [-1.72, 9.36, 12.58], [2.87, 1.65, 12.51], [2.65, 11.94, 12.56], [4.15, 9.35, 12.63], [5.67, 6.8, 12.56], [1.52, -0.92, 12.51], [1.22, 9.35, 12.61], [2.73, 6.77, 12.61], [4.25, 4.2, 12.51], [-0.21, 6.79, 12.62], [1.27, 4.21, 12.5], [-0.05, 1.67, 12.49], [4.4, 0.79, 13.72], [4.11, 11.07, 13.79], [1.44, 0.78, 13.73], [1.19, 11.06, 13.77], [2.69, 8.48, 13.82], [4.21, 5.93, 13.79], [0.06, -1.78, 13.73], [-0.24, 8.51, 13.82], [1.27, 5.93, 13.8], [2.8, 3.35, 13.74], [5.62, 8.51, 13.83], [-0.13, 3.37, 13.77], [5.76, 3.36, 13.72], [4.33, 2.49, 14.98], [5.88, -0.08, 15.0], [1.37, 2.48, 14.98], [2.94, -0.08, 14.97], [2.66, 10.2, 15.06], [4.16, 7.64, 15.1], [-0.0, -0.08, 14.96], [-0.27, 10.21, 15.04], [1.24, 7.64, 15.12], [2.76, 5.04, 15.02], [5.59, 10.22, 15.08], [-0.18, 5.06, 15.07], [5.7, 5.06, 15.0], [2.87, 1.64, 16.18], [4.42, -0.92, 16.22], [-0.07, 1.63, 16.2], [1.48, -0.92, 16.18], [1.21, 9.35, 16.31], [2.72, 6.77, 16.34], [5.82, 1.65, 16.17], [-1.74, 9.37, 16.26], [-0.21, 6.77, 16.34], [1.32, 4.2, 16.28], [4.13, 9.35, 16.34], [5.66, 6.77, 16.3], [4.26, 4.2, 16.23], [6.91, 3.44, 1.05], [1.47, 3.44, 1.01], [0.54, 6.06, 1.01], [-0.37, 8.59, 1.11], [-1.28, 11.18, 1.12], [4.18, 3.44, 1.04], [3.26, 6.06, 0.97], [2.38, 8.62, 1.02], [1.46, 11.16, 1.13], [2.35, 0.88, 1.08], [6.0, 6.03, 0.97], [5.09, 8.64, 1.02], [4.19, 11.16, 1.11], [3.28, 13.77, 1.15], [2.36, 12.45, 3.32], [5.98, 2.17, 3.3], [5.08, 4.75, 3.26], [4.2, 7.32, 3.27], [3.29, 9.87, 3.32], [-0.39, 12.46, 3.31], [0.52, 2.18, 3.27], [-0.36, 4.75, 3.26], [6.02, 9.87, 3.31], [5.09, 12.45, 3.35], [3.25, 2.18, 3.29], [2.36, 4.75, 3.25], [1.48, 7.31, 3.29], [0.55, 9.87, 3.33], [1.45, 11.16, 5.52], [3.27, 13.75, 5.55], [4.16, 3.46, 5.47], [3.28, 6.03, 5.5], [2.36, 8.58, 5.52], [-1.3, 11.15, 5.53], [6.9, 3.46, 5.5], [6.01, 6.04, 5.5], [5.11, 8.59, 5.53], [4.17, 11.15, 5.54], [2.37, 0.87, 5.48], [1.46, 3.48, 5.48], [0.55, 6.01, 5.53], [-0.36, 8.59, 5.53], [0.52, 9.85, 7.78], [2.31, 12.42, 7.76], [3.3, 2.15, 7.72], [2.41, 4.78, 7.77], [1.49, 7.31, 7.75], [5.04, 12.43, 7.78], [5.98, 2.22, 7.82], [5.08, 4.68, 7.69], [4.22, 7.34, 7.75], [3.27, 9.86, 7.78], [1.4, -0.46, 7.7], [0.68, 2.24, 7.62], [-0.32, 4.67, 7.84], [-1.24, 7.28, 7.78], [-0.22, 8.47, 10.04], [1.32, 11.06, 10.03], [1.55, 0.66, 10.01], [2.85, 3.25, 10.15], [1.19, 5.91, 10.09], [4.18, 11.03, 10.03], [4.53, 0.77, 10.05], [4.12, 5.96, 10.07], [2.63, 8.45, 10.05], [-1.61, 11.05, 10.06], [-0.72, 2.15, 9.7], [5.56, 8.47, 10.09]]}, "run_times": ["search for forms and paths on the learned potential PET-MAD, 2 runs (173 to 175 atoms): 1,736 to 8,115 s each on 16 vCPUs (AMD EPYC).", "r²SCAN relaxations of forms, paths and saddles in the DFT code, 59 runs (127 to 175 atoms): 148 to 11,231 s each on 8 vCPUs (AMD EPYC, AMD EPYC 9755, Intel Xeon).", "search for forms and paths on the learned potential PET-MAD, 37 runs (127 to 175 atoms): 2 to 1,308 s each on 8 vCPUs (AMD EPYC, Intel Xeon).", "r²SCAN single point, with a search for lower electronic states, in the DFT code, 12 runs (128 to 173 atoms): 387 to 3,251 s each on 16 vCPUs (AMD EPYC, AMD EPYC 9755, Intel Xeon, Intel Xeon 6975P-C, Intel Xeon Platinum 8259CL).", "PBEsol stresses of the perfect crystal, for its lattice, in the DFT code (1 atoms): 5 s on 16 vCPUs (AMD EPYC).", "PBEsol single point, with a search for lower electronic states, in the DFT code, 9 runs (129 to 175 atoms): 28 to 39 s each on one H100.", "RPBE stresses of the perfect crystal, for its lattice, in the DFT code (1 atoms): 4 s on 16 vCPUs (AMD EPYC).", "RPBE single point, with a search for lower electronic states, in the DFT code, 9 runs (129 to 175 atoms): 20 to 32 s each on one H100.", "r²SCAN single point, with a search for lower electronic states, in the DFT code, 14 runs (129 to 175 atoms): 36 to 55 s each on one H100.", "r²SCAN single point, with a search for lower electronic states, in the DFT code, 3 runs (127 to 174 atoms): 39 to 44 s each on one H200.", "PBEsol single point, with a search for lower electronic states, in the DFT code, 3 runs (127 to 174 atoms): 28 to 29 s each on one H200.", "RPBE single point, with a search for lower electronic states, in the DFT code, 3 runs (127 to 174 atoms): 24 to 25 s each on one H200.", "r²SCAN relaxations of forms, paths and saddles in the DFT code, in which at least one calculation stopped for want of memory, 2 runs: 553 to 3,922 s each on 8 vCPUs (AMD EPYC 9755).", "r²SCAN relaxations of forms, paths and saddles in the DFT code, 2 runs (129 atoms): 496 to 7,047 s each on 16 vCPUs (AMD EPYC 9755, Intel Xeon 6975P-C).", "PBEsol single point, with a search for lower electronic states, in the DFT code (128 atoms): 217 s on 16 vCPUs (AMD EPYC).", "RPBE single point, with a search for lower electronic states, in the DFT code (128 atoms): 160 s on 16 vCPUs (AMD EPYC)."]}